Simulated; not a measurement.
{"formula": "TiVRu2", "space_group": "P4/mmm", "property": "orbital make-up of the electronic states", "method": {"name": "r²SCAN, with Löwdin's projections of the states", "program": "our DFT code", "known_error": "In our tests on 61 crystals, our DFT code and VASP agreed within 0.05 eV on a centre and 1 point on a share nine times in ten, but another choice of orbitals often changes a share by 10 to 60% of itself, and typically moves a centre by 0.1 eV, or by 0.3 for an early metal's d and 0.7 for a metal's p."}, "notes": ["Our DFT code projects the states on free atoms' orbitals, made orthogonal by Löwdin's method, and our own script averages over energy, so counts and shares are approximate.", "A shell's centre is the mean energy of the middle 80% of its filled states, over all its element's atoms, and its marks are the means around their 10% and 90% points. Its count includes its share of the bonds, so a formally empty shell has one too.", "Energies are from the Fermi level, and states are counted down to −12 eV, or −17 for Ti 3d and V 3d. A shell may have gaps between its marks, so its centre is a mean and needn't be a level. Weight in a distant band can pull a mark far out, and the centre too.", "Densities of states are of both spins, and are converged to about 5%, except beside narrow peaks and in dips. Those at the Fermi level are averaged over about 0.1 eV, so beside a steep edge they take in its tail.", "The rest of the states lies in shells that aren't named, such as most elements' outer s, or in no orbital, as between the atoms. Most metals' empty p shells aren't projected on, so their neighbours' counts and shares take in part of that weight.", "The remaining notes are on the crystal's structure and ground state.", "r²SCAN can give a metal moments that are too large, or that the real one lacks, and can choose the wrong order."], "caution": "The crystal's structure or ground state is in some doubt; see the notes after the results.", "structure": {"cell": {"a": 4.288, "c": 3.022}, "sites": [["Ti", "1a", 0, 0, 0], ["V", "1c", 0.5, 0.5, 0], ["Ru", "2e", 0, 0.5, 0.5]], "relaxed_in": "r²SCAN", "starting_structure": "a calculated one from the Alexandria database"}, "values": {"filled_shells": {"Ti 3d": {"electrons_per_atom": 2.8, "centre_eV": -3.1, "lower_mark_eV": -5.0, "upper_mark_eV": -1.0}, "V 3d": {"electrons_per_atom": 3.7, "centre_eV": -2.71, "lower_mark_eV": -4.8, "upper_mark_eV": -0.4}, "Ru 4d": {"electrons_per_atom": 7.3, "centre_eV": -3.45, "lower_mark_eV": -5.0, "upper_mark_eV": -1.8}}, "states_at_the_fermi_level_per_eV_per_atom": 0.79, "mean_states_per_eV_per_atom_in_ranges_from_the_fermi_level": {"−1.5 to 0 eV": 0.42, "−0.3 to 0 eV": 0.56, "0 to 0.3 eV": 1.04, "0 to 1.5 eV": 1.67}, "shares_at_the_fermi_level_percent": {"V 3d": 52, "Ru 4d": 27, "Ti 3d": 16, "the rest": 5}, "states_at_the_fermi_level_per_eV_per_atom_of_its_element": {"Ti 3d": 0.52, "V 3d": 1.64, "Ru 4d": 0.42}}, "ground_state": {"method": "r²SCAN", "program": "our DFT code", "energy_above_hull_meV_per_atom": 27, "magnetic_order": "ferromagnetic", "kind_of_order_is_decided_in_this_method": false}, "notes_on_the_results": {"notes": ["Within 1.5 eV of the Fermi level the density of states, per eV and atom and averaged over about 0.1 eV, is highest (2.33) at +0.70 eV. Within 1.5 eV of the Fermi level it is lowest (0.28) at −0.80 eV.", "The remaining notes are on the crystal's structure and ground state.", "The magnetic order is undecided, since the lowest states are too close to rank with confidence."]}, "run_times": {"this_property": ["Our DFT code, r²SCAN single point with density of states (4 atoms, 768 k-points, 4,950-point k-mesh for the density of states, spin-polarised): 27 s on 4 vCPUs (AMD EPYC)."]}}